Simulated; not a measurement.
{"formula": "Ni5Pt7", "space_group": "Pmm2", "property": "magnetic moments under pressure", "method": {"name": "r²SCAN, from cells of slightly less and more volume with the shape and atoms relaxed, at 0 K", "program": "dft", "known_error": "In our tests of r²SCAN on three strongly magnetic metals, the net moment's fall with pressure was within 12% of the measured one in two of them, but three times too small in YFe₂, and in 29 crystals whose d ln m/d ln V was 1 or more, another meta-GGA found no magnetic order in half, and typically differed by a factor of two in the rest."}, "notes": ["The values leave out spin–orbit coupling.", "The remaining notes are on the crystal's structure and ground state.", "r²SCAN can give a metal moments that are too large, or that the real one lacks, and can choose the wrong order."], "values": {"log_moment_slope_with_log_volume": 0.76, "hydrostatic_bulk_modulus_GPa": 223}, "structure": {"cell": {"a": 2.718, "b": 8.051, "c": 7.502}, "sites": [["Ni", "1a", 0, 0, 0], ["Ni", "2g", 0, 0.3278, 0.4874], ["Ni", "2h", 0.5, 0.1618, 0.2356], ["Pt", "1a", 0, 0, 0.4666], ["Pt", "1d", 0.5, 0.5, 0.262], ["Pt", "1d", 0.5, 0.5, 0.726], ["Pt", "2g", 0, 0.3216, 1.0023], ["Pt", "2h", 0.5, 0.1662, 0.7352]], "relaxed_in": "r²SCAN", "starting_structure": "a calculated one from the Alexandria database"}, "ground_state": {"method": "r²SCAN", "program": "dft", "energy_above_hull_meV_per_atom": 30, "magnetic_order": "ferromagnetic"}, "notes_on_the_results": {"notes": ["With 2% less and more volume (steps of 0.02 in ln V), and the shape and atoms relaxed, in the same magnetic order, the pressure changes by +4.70 and −4.24 GPa, which is a bulk modulus of 223 GPa. Each 1% of volume changes a by 0.28%, b by 0.30% and c by 0.43%.", "The integral of the spin density's size, which is 0.65 μB per atom, changes by −1.55% when squeezed and by +1.48% when stretched, so d ln m/d ln V is 0.76. The net moment changes by −0.093 and +0.089 μB per formula unit."]}, "run_times": {"this_property": ["r²SCAN relaxation in a fixed cell, 8 runs (12 atoms, 560 k-points, spin-polarised): from 1.7 min to 5.2 min (both of those: 3 steps) on 16 vCPUs, summing to 27 min."]}}